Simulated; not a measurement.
{"series": "Guests making the same hops into vacancies of amorphous W₆₄B₂₀N₁₆, in which only the guest changes", "guest": "Cu", "host": "amorphous W₆₄B₂₀N₁₆", "what": "One Cu atom on a site of W, hopping into a vacancy of that site's element beside it. A real glass needn't diffuse by vacancies, which can close up, above all when it's warm.", "method": "Plane-wave PAW DFT in our DFT code, in neutral cells at the host's own lattice, with a Gaussian smearing of 0.1 eV and no vibrational terms. r²SCAN relaxed the atoms to about 0.025 eV/Å, and ran climbing-image elastic bands to 0.06, at the one k-point (¼, ¼, ¼) and without the program's default test that a top has only one unstable direction. Its energies are single points with a search for lower electronic states, on a shifted 2×2×2 mesh, with a smooth cutoff centred on 510 eV, and are extrapolated to no smearing. PBEsol and RPBE have the same structures, scaled to the host's volume in that functional, with no relaxation or search of their own, so a very low barrier can come out negative. They start from r²SCAN's state, or for a foreign guest from V to Ni afresh, with a moment on it.", "search": "The learned potential PET-MAD-S 1.6 tried 24 random vacancies, each with up to three of its nearest like atoms. 24 stayed open at both ends of a hop with a barrier, and each took its easiest such hop. r²SCAN ran 12 of them for the host's own atom, and these are among those that it confirmed. So they aren't a fair sample of all its sites, and probably favour that atom over a guest. A guest starts from that atom's band. The potential also relaxed three bowed paths for it, and r²SCAN ran the lowest that went another way, if that was about as low. Other neighbours' hops, and the vacancy's way back round the guest, weren't tried.", "definitions": "The substitution energy is that of exchanging a host atom for the guest, with both elements as reservoirs. It and the binding count from any lower state to which the host relaxed once its atom was put back (host_settled_by_eV). A vacancy's formation energy is against its own element too. The binding is positive where the guest makes the vacancy cheaper to form. The barrier is the path's top over its start. The activation over the host's own atom is the guest's barrier, less that atom's on the same hop and less the binding. An element's reference is its crystal, relaxed in each functional: face-centred cubic Cu; body-centred cubic W. A rate is (kT/h) exp(−barrier/kT), with that prefactor assumed, for a guest that is already at the start. It ignores the hop back, and so is no rate of diffusion. Neighbours lie within 0.45 Å of the sum of the two covalent radii. Charges and volumes are Bader's, and are null where the program warned of unstable basins at or beside the guest, and for Be, whose charges proved erratic. Moments are Hirshfeld's, and in a host that is otherwise no magnet a small one on the cell alone may be an artefact. atoms_near lists those within 3.6 Å of the guest, by their x, y and z from it in Å. band is at the one k-point, and gives each image's distance of the guest from its start in Å, and its energy in eV. Of the other bands, an unfinished one was usually stopped as too high, so its top is no saddle, and one to no well ends under 0.05 eV below its top. band's_warnings are the program's own codes. estimated_change_at_a_relaxed_volume_eV comes from the pressures and the bulk modulus, and isn't included in any value.", "lab_check": "This sort of host hasn't been checked. In metallic glasses, changes between guests in the main method's mean activation over the host's own atom missed those in measured activation energies of diffusion by 105% of their size.", "known_errors": "Sites differ, and one guest's barriers in one host scatter by a median 60% of their mean. A missed path leaves a barrier too high. Twice as many bowed paths from another seed moved 48 barriers by a mean of 0.000 eV (0.0% of their mean size). Going from the one k-point to the mesh moved 1309 barriers of voids and vacancies by a mean of 0.05 eV (5% of their mean size), and a 3×3×3 mesh then moved 16 voids' barriers by a mean of 0.02 eV (1% of their mean size). VASP's r²SCAN, on the same structures, differed from 23 barriers by a mean of 0.005 eV (0.5% of their mean size). The test of a top's order left 13 voids' barriers unchanged, 12 of them in metallic glasses. Three more, in trial cells of nitrides, gave no comparison, as the repeat found a lower start. No larger cell was tried.", "the_host": {"cells": "3 periodic cells with no surface, chosen from four or five for a low energy and no strong Bragg peak, though so small a cell can be partly ordered or demixed. Learned potentials quenched them from the melt (NEP89, under 1 GPa, at about 10 and 200 K/ps; PET-MAD-S 1.6 at about 400 K/ps), with springs to keep hot anions from pairing. The learned PET-MAD-S 1.6 annealed each briefly and kept whichever of 630 or more local disturbances, swaps of unlike atoms among them, lowered it, and r²SCAN relaxed it to about zero stress. Such a glass can still settle further, and a deposited film can be more porous, less pure or crystalline.", "atoms_in_a_cell": {"B": 22, "N": 18, "W": 70}, "in_r²SCAN_without_spin": {"density_g_cm3": 16.06, "one_cell's_rough_bulk_modulus_GPa": 290, "states_at_the_Fermi_level_per_eV_and_atom": 0.43, "mean_Bader_charges_e": {"B": -0.95, "N": -1.54, "W": 0.7}}}, "over_the_hops": {"on_W_sites": {"substitution_energy_eV": {"count": 4, "mean": {"r²SCAN": 0.8, "PBEsol": 0.84, "RPBE": 0.79}, "r²SCAN's_range": [0.67, 1.09], "r²SCAN's_standard_error": 0.1, "methods'_agreement_beyond_0.05_eV": {"on_each_member's_sign": {"agree": 4, "disagree": 0}, "on_each_pair's_order": {"agree": 3, "disagree": 2, "too_close_to_tell": 1}}}, "binding_to_the_vacancy_eV": {"count": 2, "mean": {"r²SCAN": 0.14, "PBEsol": 0.07, "RPBE": 0.17}, "r²SCAN's_range": [-0.09, 0.37], "r²SCAN's_standard_error": 0.23, "methods'_agreement_beyond_0.05_eV": {"on_each_member's_sign": {"agree": 2, "disagree": 0}, "on_each_pair's_order": {"agree": 1, "disagree": 0}}}, "barrier_eV": {"count": 2, "mean": {"r²SCAN": 0.34, "PBEsol": 0.32, "RPBE": 0.31}, "r²SCAN's_range": [0.29, 0.38], "r²SCAN's_standard_error": 0.05, "methods'_agreement_beyond_0.05_eV": {"on_each_member's_sign": {"agree": 2, "disagree": 0}, "on_each_pair's_order": {"agree": 1, "disagree": 0}}}, "activation_over_the_host's_own_atom_eV": {"count": 2, "mean": {"r²SCAN": -0.6, "PBEsol": -0.35, "RPBE": -0.53}, "r²SCAN's_range": [-0.99, -0.2], "r²SCAN's_standard_error": 0.4, "methods'_agreement_beyond_0.05_eV": {"on_each_member's_sign": {"agree": 2, "disagree": 0}, "on_each_pair's_order": {"agree": 1, "disagree": 0}}}}}, "hops": [{"hop": 1, "cell": 2, "between_sites_of": "W", "barrier_eV": {"r²SCAN": 0.38, "PBEsol": 0.36, "RPBE": 0.35}, "end_over_start_eV": {"r²SCAN": -0.16, "PBEsol": -0.18, "RPBE": -0.14}, "substitution_energy_eV": {"r²SCAN": 0.67, "PBEsol": 0.73, "RPBE": 0.69}, "binding_to_the_vacancy_eV": {"r²SCAN": 0.37, "PBEsol": 0.28, "RPBE": 0.41}, "activation_over_the_host's_own_atom_eV": {"r²SCAN": -0.99, "PBEsol": -0.63, "RPBE": -0.83}, "barrier_of_the_host's_own_atom_eV": {"r²SCAN": 1.01, "PBEsol": 0.71, "RPBE": 0.78}, "vacancy's_formation_energy_with_no_guest_eV": {"r²SCAN": 1.49, "PBEsol": 1.82, "RPBE": 1.51}, "log10_of_the_hop's_rate_per_s": {"100 °C": {"r²SCAN": 7.7, "PBEsol": 8.0, "RPBE": 8.1, "spread": 0.4}, "400 °C": {"r²SCAN": 10.3, "PBEsol": 10.4, "RPBE": 10.5, "spread": 0.2}}, "in_r²SCAN": {"with_no_vacancy": {"distance_from_the_site_Å": 0.1, "neighbours": {"B": {"count": 2, "shortest_Å": 2.09, "mean_Å": 2.17}, "N": {"count": 1, "shortest_Å": 2.03, "mean_Å": 2.03}, "W": {"count": 9, "shortest_Å": 2.65, "mean_Å": 2.89}}, "charge_e": 0.18, "volume_Å³": 10.9, "moment_μB": 0.0}, "at_the_start": {"neighbours": {"B": {"count": 2, "shortest_Å": 2.1, "mean_Å": 2.13}, "N": {"count": 1, "shortest_Å": 2.18, "mean_Å": 2.18}, "W": {"count": 8, "shortest_Å": 2.72, "mean_Å": 2.91}}, "charge_e": 0.2, "volume_Å³": 12.1, "moment_μB": 0.0, "atoms_near": "B -1.17 0.06 1.74; B 0.42 2.07 -0.42; N -0.44 -0.85 -1.96; W 0.04 2.11 1.72; W -2.03 1.84 0.23; W -0.28 1.34 -2.41; W -0.67 -2.36 1.38; W 1.72 -0.50 -2.17; W -2.05 -1.85 -0.92; N 2.74 -1.07 -0.50; N 0.99 -2.84 0.26; W 0.72 -0.18 3.05; W 2.34 -1.84 1.46; B -3.31 0.13 -1.10; W -3.32 -0.58 1.11"}, "at_the_top": {"neighbours": {"B": {"count": 2, "shortest_Å": 2.11, "mean_Å": 2.3}, "N": {"count": 1, "shortest_Å": 2.09, "mean_Å": 2.09}, "W": {"count": 7, "shortest_Å": 2.59, "mean_Å": 2.94}}, "charge_e": 0.3, "volume_Å³": 12.0, "moment_μB": 0.0, "atoms_near": "N 1.57 -1.17 -0.74; B -0.63 1.87 -0.73; B -2.10 -0.14 1.36; W -0.96 1.93 1.43; W 0.68 -0.76 -2.50; W 1.36 -2.09 1.19; W -0.26 -0.39 2.75; B 2.02 -0.22 2.14; N -1.52 -1.11 -2.34; N 0.03 -3.08 -0.06; B 2.24 1.74 -1.29; W -1.25 1.05 -2.69; W -1.62 -2.58 1.05; W -2.99 1.58 -0.13; W 1.09 3.28 0.00; W 1.37 2.06 2.46; W 3.28 -0.12 -1.31; B -0.21 2.94 -2.01"}, "moving_most_across_the_top": "the guest", "at_the_end": {"neighbours": {"B": {"count": 3, "shortest_Å": 2.21, "mean_Å": 2.26}, "N": {"count": 1, "shortest_Å": 2.13, "mean_Å": 2.13}, "W": {"count": 8, "shortest_Å": 2.66, "mean_Å": 2.83}}, "charge_e": 0.22, "volume_Å³": 11.3, "moment_μB": 0.0}, "jump_Å": 2.17, "neighbours_left_behind": 6, "other_atoms_that_moved_over_1_Å": [], "band": [[0.0, 0.0], [0.1, 0.12], [0.1, 0.12], [0.6, 0.24], [1.1, 0.31], [1.8, -0.04], [2.2, -0.21]], "moved_with_spin": false, "rise_in_the_cell's_pressure_from_start_to_top_GPa": -0.18, "estimated_change_at_a_relaxed_volume_eV": {"barrier": -0.01}}}, {"hop": 2, "cell": 2, "between_sites_of": "W", "no_barrier": "The guest hardly rests at its start, as its path rises by under 0.05 eV, on the band or in the single points.", "no_binding": "The pair falls from its start with hardly any barrier, so that is no resting place.", "substitution_energy_eV": {"r²SCAN": 1.09, "PBEsol": 1.12, "RPBE": 1.04}, "barrier_of_the_host's_own_atom_eV": {"r²SCAN": 1.18, "PBEsol": 1.02, "RPBE": 1.04}, "vacancy's_formation_energy_with_no_guest_eV": {"r²SCAN": 1.67, "PBEsol": 1.92, "RPBE": 1.61}, "in_r²SCAN": {"with_no_vacancy": {"distance_from_the_site_Å": 0.1, "neighbours": {"B": {"count": 2, "shortest_Å": 2.25, "mean_Å": 2.37}, "N": {"count": 1, "shortest_Å": 2.23, "mean_Å": 2.23}, "W": {"count": 10, "shortest_Å": 2.62, "mean_Å": 2.84}}, "charge_e": 0.07, "volume_Å³": 10.8, "moment_μB": 0.0}, "at_the_start": {"neighbours": {"B": {"count": 2, "shortest_Å": 2.32, "mean_Å": 2.41}, "N": {"count": 1, "shortest_Å": 2.03, "mean_Å": 2.03}, "W": {"count": 10, "shortest_Å": 2.63, "mean_Å": 2.94}}, "charge_e": 0.21, "volume_Å³": 11.8, "moment_μB": 0.0, "atoms_near": "N 1.65 -0.40 -1.11; B -2.30 -0.19 0.18; B 0.00 -2.49 0.24; W -1.38 1.12 1.93; W 0.43 -1.53 -2.17; W 0.43 2.25 -1.55; B -0.62 2.69 0.36; W -1.45 -1.57 1.78; W -1.70 0.40 -2.28; W -1.82 -2.08 -0.98; W 2.92 0.60 0.09; W 1.26 2.36 1.56; B 0.53 0.93 2.95; W 2.42 -2.23 -0.41; W -2.67 2.00 -0.38"}}}, {"hop": 3, "cell": 3, "between_sites_of": "W", "no_barrier": "The guest hardly rests at its start, as its path rises by under 0.05 eV, on the band or in the single points.", "no_binding": "The pair falls from its start with hardly any barrier, so that is no resting place.", "substitution_energy_eV": {"r²SCAN": 0.73, "PBEsol": 0.89, "RPBE": 0.69}, "barrier_of_the_host's_own_atom_eV": {"r²SCAN": 0.77, "PBEsol": 0.74, "RPBE": 0.65}, "vacancy's_formation_energy_with_no_guest_eV": {"r²SCAN": 1.85, "PBEsol": 2.05, "RPBE": 1.83}, "in_r²SCAN": {"with_no_vacancy": {"distance_from_the_site_Å": 0.8, "neighbours": {"W": {"count": 8, "shortest_Å": 2.55, "mean_Å": 2.69}}, "charge_e": -0.18, "volume_Å³": 12.5, "moment_μB": 0.0}, "at_the_start": {"neighbours": {"N": {"count": 1, "shortest_Å": 2.17, "mean_Å": 2.17}, "W": {"count": 8, "shortest_Å": 2.6, "mean_Å": 2.83}}, "charge_e": -0.03, "volume_Å³": 13.6, "moment_μB": 0.0, "atoms_near": "N -0.50 1.74 -1.19; W -0.11 -2.57 -0.39; W -0.10 -1.57 2.17; W 0.74 2.54 0.53; W -0.31 1.03 2.56; N 1.79 0.77 -2.08; W -1.93 2.11 0.20; W 2.25 -1.73 0.38; W 2.93 0.89 -0.30; W -1.96 0.65 -2.30; B 1.54 -2.17 -1.86; W -2.53 -1.87 -1.29; W 0.81 -0.63 -3.26; N 3.16 -0.18 1.53"}}}, {"hop": 4, "cell": 3, "between_sites_of": "W", "barrier_eV": {"r²SCAN": 0.29, "PBEsol": 0.27, "RPBE": 0.26}, "end_over_start_eV": {"r²SCAN": -0.64, "PBEsol": -0.61, "RPBE": -0.57}, "substitution_energy_eV": {"r²SCAN": 0.7, "PBEsol": 0.63, "RPBE": 0.76}, "binding_to_the_vacancy_eV": {"r²SCAN": -0.09, "PBEsol": -0.15, "RPBE": -0.06}, "activation_over_the_host's_own_atom_eV": {"r²SCAN": -0.2, "PBEsol": -0.07, "RPBE": -0.23}, "barrier_of_the_host's_own_atom_eV": {"r²SCAN": 0.58, "PBEsol": 0.49, "RPBE": 0.55}, "vacancy's_formation_energy_with_no_guest_eV": {"r²SCAN": 2.36, "PBEsol": 2.52, "RPBE": 2.25}, "log10_of_the_hop's_rate_per_s": {"100 °C": {"r²SCAN": 9.0, "PBEsol": 9.2, "RPBE": 9.4, "spread": 0.4}, "400 °C": {"r²SCAN": 11.0, "PBEsol": 11.1, "RPBE": 11.2, "spread": 0.2}}, "in_r²SCAN": {"with_no_vacancy": {"distance_from_the_site_Å": 0.1, "neighbours": {"B": {"count": 4, "shortest_Å": 2.04, "mean_Å": 2.14}, "W": {"count": 9, "shortest_Å": 2.66, "mean_Å": 2.89}}, "charge_e": -0.09, "volume_Å³": 10.8, "moment_μB": 0.0}, "at_the_start": {"neighbours": {"B": {"count": 4, "shortest_Å": 2.08, "mean_Å": 2.15}, "W": {"count": 8, "shortest_Å": 2.63, "mean_Å": 2.91}}, "charge_e": -0.1, "volume_Å³": 11.7, "moment_μB": 0.0, "atoms_near": "B 1.79 0.14 1.05; B -1.87 -0.15 -0.93; B -0.08 0.81 1.97; B -0.08 -2.23 0.45; W 0.30 -0.81 -2.48; W -1.83 -1.12 1.59; W 2.06 1.32 -1.22; W 2.16 -1.73 -0.32; W -1.03 2.66 0.63; W 0.81 -1.59 2.48; W -1.79 -2.50 -0.91; W 1.73 2.49 1.23; B 0.69 3.18 -0.58; B 2.91 -0.96 1.88"}, "at_the_top": {"neighbours": {"B": {"count": 4, "shortest_Å": 2.08, "mean_Å": 2.28}, "W": {"count": 6, "shortest_Å": 2.56, "mean_Å": 2.79}}, "charge_e": 0.02, "volume_Å³": 12.0, "moment_μB": 0.0, "atoms_near": "B -1.60 -1.18 -0.60; B 0.77 2.12 -0.17; B 0.25 -0.16 2.28; B 1.89 -0.83 1.39; W 2.41 0.33 -0.81; W -1.14 2.14 1.04; W -1.39 -1.66 1.58; W 0.47 -1.77 -1.99; W 1.86 1.55 1.60; W -3.08 0.74 -0.62; B 0.12 -3.15 0.75; N -2.77 0.99 1.37; W -0.71 3.08 -1.41"}, "moving_most_across_the_top": "the guest", "at_the_end": {"neighbours": {"B": {"count": 2, "shortest_Å": 2.17, "mean_Å": 2.23}, "W": {"count": 9, "shortest_Å": 2.61, "mean_Å": 2.83}}, "charge_e": -0.18, "volume_Å³": 12.7, "moment_μB": 0.0}, "jump_Å": 2.35, "neighbours_left_behind": 8, "other_atoms_that_moved_over_1_Å": [], "band": [[0.0, 0.0], [0.1, 0.05], [0.6, 0.25], [1.1, 0.34], [1.6, 0.22], [2.1, -0.35], [2.4, -0.56], [2.4, -0.54], [2.4, -0.55]], "band's_warnings": ["neb_end_point"], "moved_with_spin": false, "rise_in_the_cell's_pressure_from_start_to_top_GPa": 0.02, "estimated_change_at_a_relaxed_volume_eV": {"barrier": 0.0}}}], "run_times": ["r²SCAN relaxations and elastic bands in our DFT code, for a hop into a vacancy, 8 runs (109 atoms): 28 to 39 s each on one H200.", "searches for lower electronic states, and single points in r²SCAN, PBEsol and RPBE, in our DFT code, 15 runs (109 to 110 atoms): 31 to 102 s each on one H200.", "a search for paths on the learned potential PET-MAD-S 1.6, 4 runs (109 atoms): 423 to 572 s each on 4 vCPUs (Intel Xeon).", "r²SCAN relaxations in our DFT code, of a guest on the host's site, 4 runs (110 atoms): 153 to 267 s each on 8 vCPUs (AMD EPYC).", "r²SCAN relaxation of an element's crystal in our DFT code, 2 runs (1 atoms): 9 s each on 8 vCPUs (AMD EPYC).", "PBEsol relaxation of an element's crystal in our DFT code, 2 runs (1 atoms): 7 s each on 8 vCPUs (AMD EPYC).", "RPBE relaxation of an element's crystal in our DFT code, 2 runs (1 atoms): 8 s each on 8 vCPUs (AMD EPYC)."]}